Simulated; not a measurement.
{"formula": "Sm4Mg3Co2", "space_group": "P2/m", "property": "electric field gradients and quadrupole couplings", "method": {"name": "r²SCAN", "program": "our DFT code", "known_error": "In our tests on 74 crystals, none a known magnet or with a U, 83 quadrupole couplings lay typically 10% from the measured ones, but small ones can be far off, and in four salts with nearly degenerate d orbitals Fe's Mössbauer splittings were mostly 1.6 to 3 times too large."}, "notes": ["The gradients are for atoms at rest. Vzz is the tensor's principal value of largest size. A coupling is the size of eQVzz/h, for the isotope's tabulated quadrupole moment Q (Stone, IAEA, INDC(NDS)-0833, 2021). A site's number counts its element's sites in the structure's order.", "The gradients are those of the magnetic state, whose order, uneven filling of the orbitals or slight distortion can give a site a gradient or an asymmetry that the structure's symmetry forbids. Where it makes a site's atoms differ, the largest is given. An NQR line leaves out the hyperfine field of that order, which would split it.", "In our tests on five metals of lanthanides with 4f in the core, each relaxed in both codes, our DFT code's and VASP's gradients at atoms other than the lanthanide and Pt differed by up to a quarter, and small ones and their asymmetries by more.", "Any hyperfine field from the 4f moments of Sm is left out.", "The remaining notes are on the crystal's structure and ground state.", "Sm is calculated as trivalent, with its 4f electrons held in the core, so their moment and levels are left out. Its PAW file is pslibrary's, regenerated with an added f projector that was set by agreement with VASP.", "r²SCAN puts the magnetic metals Cr, Fe and Co too low in energy beside many of their compounds, so one that has been made can seem unstable, most of all where that element is among its competing phases.", "r²SCAN can give a metal moments that are too large, or that the real one lacks, and can choose the wrong order."], "caution": "Some of these results are doubtful; see the notes after them.", "values": {"sites": {"Sm1": {"Vzz_1e21_V_per_m2": null}, "Sm2": {"Vzz_1e21_V_per_m2": null}, "Mg1": {"Vzz_1e21_V_per_m2": -1.1, "asymmetry": 0.49, "isotope": "25Mg", "quadrupole_coupling_size_MHz": 5.29, "highest_NQR_line_MHz": 1.52}, "Mg2": {"Vzz_1e21_V_per_m2": 0.56, "asymmetry": 0.72, "isotope": "25Mg", "quadrupole_coupling_size_MHz": 2.71, "highest_NQR_line_MHz": 0.752}, "Co": {"Vzz_1e21_V_per_m2": 3.56, "asymmetry": 0.58, "Vzz_axis": "along b", "isotope": "59Co", "quadrupole_coupling_size_MHz": 36.2, "highest_NQR_line_MHz": 7.48}}}, "structure": {"cell": {"a": 7.696, "b": 3.686, "c": 8.446, "beta": 109.19}, "sites": [["Sm", "2m", 0.093, 0, 0.7216], ["Sm", "2m", 0.393, 0, 0.1809], ["Mg", "1b", 0, 0.5, 0], ["Mg", "2n", 0.2967, 0.5, 0.5022], ["Co", "2n", 0.3531, 0.5, 0.8993]], "relaxed_in": "r²SCAN", "starting_structure": "a calculated one from the Materials Project"}, "ground_state": {"method": "r²SCAN", "program": "our DFT code", "energy_above_hull_meV_per_atom": 18, "magnetic_order_without_4f_moments": "antiferromagnetic", "kind_of_order_is_decided_in_this_method": false}, "notes_on_the_results": {"notes": ["In 10²¹ V/m², Vzz comes out as +5.08 (asymmetry 0.43) at Sm1 and +2.26 (asymmetry 0.93) at Sm2. That isn't given as a value, since the 4f electrons are frozen as a round shell, which leaves out their own gradient.", "By Löwdin's projections, Co's d orbitals hold 7.88 electrons, and dxy + dx²−y² − (dxz + dyz)/2 − dz² is +0.01, with z along the axis of Vzz. These counts move charge from anions to cations, so they compare only between sites with like neighbours, and to about 0.03 electron. A positive imbalance makes Vzz more positive, but uneven p orbitals, which aren't counted, often outweigh it.", "At Mg1 and Mg2, a coarser mesh of k-points may change the gradient by up to a quarter, or by 0.04 × 10²¹ V/m² where it is small.", "Where the asymmetry is near 1, Vzz's sign and axis say little.", "The remaining notes are on the crystal's structure and ground state.", "The magnetic order is undecided, since the lowest states are too close to rank with confidence."]}, "run_times": {"this_property": ["Our DFT code, r²SCAN single point with electric field gradients, 2 runs (18 atoms, spin-polarised): 55 s (216 k-points) and 96 s (432 k-points) on 16 vCPUs (AMD EPYC).", "Our DFT code, r²SCAN single point (18 atoms, 210 k-points, spin-polarised): 57 s on 16 vCPUs (AMD EPYC).", "Together these used 55 vCPU-minutes."]}}